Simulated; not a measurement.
{"formula": "BaAgZnSb2", "space_group": "I-4m2", "property": "Mössbauer parameters", "of": {"nucleus": "121Sb"}, "method": {"name": "r²SCAN+rVV10", "program": "dft", "known_error": "In our tests its isomer shifts missed 16 measured ones by 0.5 mm/s on average, and its quadrupole couplings missed 83 measured ones of various elements, three of them Sb's, by 10% in the median."}, "notes": ["The parameters are for atoms at rest. Velocities are for the γ ray of 37.13 keV. The coupling is eQVzz, for the ground level's tabulated quadrupole moment Q of −543 mb (Stone, IAEA, INDC(NDS)-0833, 2021).", "The isomer shift is against InSb, from the density at the nucleus by a straight line that is fitted to the measured shifts of 16 sites. In our tests that line put InSb itself at +0.47 mm/s, and not at zero. How well it ranks similar crystals hasn't been tested.", "Spin–orbit coupling is left out, which can move the gradients at and beside Sb. In our tests it moved some heavy elements' by next to nothing, and Bi's in Bi₂Se₃ by over half."], "structure": {"cell": {"a": 4.533, "c": 13.166}, "sites": [["Ba", "2a", 0, 0, 0], ["Ag", "2c", 0, 0.5, 0.25], ["Zn", "2d", 0, 0.5, 0.75], ["Sb", "4e", 0, 0, 0.3726]], "relaxed_in": "r²SCAN+rVV10", "starting_structure": "a calculated one from the Alexandria database"}, "values": {"sites": {"Sb": {"isomer_shift_mm_per_s": -0.19, "quadrupole_coupling_mm_per_s": -6.84, "Vzz_1e21_V_per_m2": 15.6, "asymmetry": 0.56, "Vzz_axis": "along c"}}}, "ground_state": {"method": "r²SCAN+rVV10", "program": "dft", "energy_above_hull_meV_per_atom": 86, "magnetic_order": "none"}, "notes_on_the_results": {"notes": ["By Löwdin's projections, Sb's valence shell holds 1.68 s and 4.01 p electrons, of which the p orbital along the axis of Vzz holds 1.24 electrons, and the two across it 1.39 each on average. These counts move charge from anions to cations, so they compare only between sites with like neighbours, and to about 0.03 electron. In our tests an imbalance of under 0.2 electron followed the gradient poorly. In a few test crystals an s electron was worth about −19 mm/s of shift, and a p electron +1."]}, "run_times": {"this_property": ["r²SCAN+rVV10 single point with electric field gradients (5 atoms, 3,087 k-points): 30 s on 16 vCPUs (Intel Xeon).", "r²SCAN+rVV10 single point with electric field gradients (5 atoms, 1,600 k-points): 45 s on 4 vCPUs (Intel Xeon).", "r²SCAN+rVV10 single point (5 atoms, 800 k-points): 36 s on 4 vCPUs (Intel Xeon).", "Together these used 13 vCPU-minutes."]}}